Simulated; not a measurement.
{"material": "amorphous Al₆₂Hf₃₈ oxynitride with 19% N", "nominal_atomic_percent": {"Al": 24.38, "Hf": 14.94, "N": 11.53, "O": 49.15}, "how_its_cells_were_made": "The learned potential PET-MAD-S 1.6 cooled 6 melts of about 100 atoms (starting temperature 3800 to 4400 K) at 85 to 97 K/ps, with its pressure corrected to DFT's, to 45% of their starting temperature, and then to 300 K in a few ps. VASP, in r²SCAN+rVV10 without spin, then relaxed each glass's atoms and volume at 0 K. Springs kept the hot anions from pairing. So fast a quench leaves more disorder than a real glass has, and the composition may really crystallise or unmix.", "cell": "Number 5 of 6. One cell's values scatter about the glass's.", "atoms_in_the_cell": {"Al": 24, "Hf": 15, "N": 12, "O": 48}, "structure": {"method": "A learned potential's quench, last relaxed in r²SCAN+rVV10 by our DFT code.", "cubic_cell_side_angstrom": 10.494, "positions_angstrom": {"Al": [[5.3, 2.74, 0.4], [5.85, 7.0, 8.62], [0.37, 5.84, 2.3], [5.09, 2.94, 3.9], [8.48, 7.56, 8.59], [0.05, 3.83, 4.47], [4.27, 5.53, 6.9], [3.64, 8.72, 5.35], [0.08, 3.46, 0.14], [8.97, 6.74, 5.65], [2.17, 0.22, 6.57], [10.29, 10.32, 8.43], [2.77, 3.28, 6.51], [0.97, 6.94, 5.86], [8.22, 1.66, 10.11], [9.85, 8.23, 1.29], [6.92, 3.69, 6.44], [7.83, 4.4, 9.06], [6.25, 7.93, 5.79], [5.11, 5.14, 1.77], [7.75, 7.03, 3.02], [7.27, 10.16, 1.68], [7.29, 7.13, 0.48], [9.99, 9.79, 5.44]], "Hf": [[2.43, 3.53, 2.27], [2.5, 8.08, 8.68], [3.47, 6.23, 4.05], [4.86, 0.96, 6.34], [2.92, 8.09, 1.43], [9.76, 2.04, 6.69], [10.31, 0.93, 2.44], [2.64, 4.84, 9.72], [7.55, 1.42, 4.63], [10.44, 4.87, 7.41], [4.06, 0.11, 3.16], [2.42, 0.49, 0.01], [7.52, 0.06, 7.72], [5.37, 10.01, 10.08], [8.03, 4.02, 1.72]], "N": [[3.47, 9.15, 10.22], [7.25, 0.21, 10.42], [10.35, 5.52, 5.35], [8.35, 0.0, 5.84], [9.15, 1.27, 8.61], [8.61, 3.85, 7.45], [7.48, 7.15, 4.76], [0.87, 3.25, 6.29], [4.06, 4.13, 0.54], [6.71, 1.82, 6.71], [0.42, 0.24, 6.74], [6.9, 5.81, 1.76]], "O": [[8.95, 7.53, 10.34], [6.72, 3.47, 4.63], [7.16, 6.04, 9.34], [3.75, 2.09, 2.75], [4.29, 1.34, 10.38], [6.92, 3.06, 9.97], [0.85, 3.96, 9.09], [2.24, 7.6, 4.96], [5.94, 4.99, 7.13], [9.29, 2.32, 0.92], [9.6, 4.45, 2.85], [6.84, 7.99, 7.53], [10.13, 9.95, 1.14], [9.03, 4.52, 10.43], [9.46, 6.95, 2.54], [0.95, 2.66, 3.3], [9.09, 6.46, 7.44], [3.79, 8.54, 3.42], [1.03, 7.52, 1.62], [3.07, 1.51, 7.35], [4.18, 6.81, 8.2], [1.33, 6.67, 7.62], [5.48, 10.13, 1.82], [4.39, 4.49, 3.3], [9.03, 9.16, 8.26], [1.41, 2.16, 0.69], [0.12, 10.3, 3.91], [10.15, 8.1, 5.67], [1.79, 5.28, 3.28], [6.19, 3.06, 1.97], [8.19, 0.71, 2.78], [5.34, 9.45, 5.6], [4.08, 6.56, 2.0], [5.58, 1.13, 4.19], [2.95, 9.13, 7.02], [9.24, 2.53, 4.76], [6.0, 8.01, 10.1], [5.49, 10.41, 8.12], [1.1, 4.69, 1.0], [2.49, 6.73, 10.21], [3.37, 4.26, 7.96], [7.63, 8.43, 1.85], [4.69, 7.03, 5.61], [3.12, 0.07, 5.04], [3.08, 5.04, 5.67], [1.25, 9.83, 9.24], [2.44, 10.25, 1.86], [4.17, 2.74, 5.48]]}}, "density": {"method": "The volume that VASP's r²SCAN+rVV10 gave after the learned potential's quench.", "known_error": "It was 4% from the measured density (root mean square) in 45 oxide glasses and dense films.", "g_per_cm3": 6.12}, "thermal_conductivity": {"method": "Calculated by the harmonic theory of Allen and Feldman, in r²SCAN+rVV10 without spin, by our plane-wave PAW DFT code. That relaxed the cell's atoms again at its volume, to 0.003 eV/Å, and found its force constants by perturbation theory, at 500 eV and Γ. They were interpolated to 4×4×4 wavevectors, with the long-ranged forces of the Born charges. A mode's diffusivity sums its couplings to the others by the heat flux, and we gave that sum's delta function a Gaussian's standard deviation of 1.4 meV, which is four spacings of the lower half of the modes. The modes have Bose–Einstein statistics, and the structure is frozen at every temperature. Anharmonicity, the long free paths of sound waves, any electrons' heat and a film's interfaces are left out.", "known_error": "It usually reads low, and it failed its check on films. For about 55 bulk oxide glasses at room temperature, it gave a median 0.8 of the measured value, and 0.65 to 1.1 for eight in ten. About a quarter of those were measured as diffusivities, which we multiplied by our own heat capacities. For 19 oxide and nitride films the median was 0.8 too, but that range was 0.5 to 1.6, and it predicted the changes between one laboratory's films no better than assuming none. In–Zn and In–Ga–Zn oxides read 0.45 to 0.75, and no oxide of Hf or Zr could be checked. Other temperatures are nearly unchecked, and the cold values can be much lower still, as Si₃N₄'s was at 100 K.", "at_300_k_w_per_m_k": 0.94, "along_x_y_and_z_at_300_k_w_per_m_k": [0.91, 0.968, 0.944], "by_temperature_w_per_m_k": {"100 K": 0.399, "150 K": 0.588, "200 K": 0.74, "250 K": 0.855, "300 K": 0.94, "400 K": 1.05, "500 K": 1.12, "600 K": 1.16}}, "dielectric_response": {"method": "Perturbation theory in r²SCAN+rVV10 by our DFT code, on a shifted 2×2×2 mesh, with the ions' part from the harmonic modes at Γ. One soft mode can dominate that part in a cell.", "known_error": "These weren't themselves checked against measurements. In 356 oxide cells both constants were a median 2% above those of a method in VASP, whose static constant erred by about 25% against measured oxides. That one was 1.6 to 1.8 times too high for five of nine films with much La or Zr, and only 0.4 to 0.6 of the four highest measured constants, those of Nb₂O₅, SrTa₂O₆, LaLuO₃ and a bismuth borate.", "electronic_dielectric_constant": 3.89, "static_dielectric_constant": 13.9, "mean_born_charges_e": {"Al": 2.88, "Hf": 4.58, "N": -2.6, "O": -2.22}}, "run_times": ["r²SCAN+rVV10 relaxation, perturbation theory with a field and Allen–Feldman sums in our DFT code (99 atoms): 568 s on 16 vCPUs (AMD EPYC)."]}